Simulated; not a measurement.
{"material": "amorphous Fe₆₂B₂₁Ga₁₇", "nominal_atomic_percent": {"B": 21.0, "Fe": 62.0, "Ga": 17.0}, "how_its_cells_were_made": "The learned potential PET-OMat-S 1.0 cooled 4 melts of about 100 atoms (starting temperature 2400 to 2700 K) at 66 to 74 K/ps, with its pressure corrected to DFT's, to 45% of their starting temperature, and then to 300 K in a few ps. VASP, in r²SCAN at one k-point, with collinear spin from a ferromagnetic start, then relaxed each glass's atoms and volume at 0 K. So fast a quench leaves more disorder than a real glass has, and the composition may really crystallise or unmix.", "cell": "Number 3 of 4. One cell's values scatter about the glass's.", "atoms_in_the_cell": {"B": 21, "Fe": 62, "Ga": 17}, "structure": {"method": "A learned potential's quench, relaxed in r²SCAN by VASP.", "cubic_cell_side_angstrom": 10.335, "positions_angstrom": {"B": [[8.56, 1.29, 5.88], [0.59, 4.99, 8.28], [6.18, 8.89, 9.56], [3.9, 1.44, 8.91], [3.26, 7.79, 9.96], [2.31, 4.68, 7.88], [0.1, 10.0, 8.8], [7.8, 1.02, 9.94], [4.6, 7.5, 6.12], [3.96, 2.59, 2.61], [8.65, 3.84, 0.49], [5.73, 0.72, 5.27], [3.82, 9.13, 6.75], [7.5, 2.62, 3.18], [5.92, 5.18, 3.61], [1.24, 2.43, 10.19], [4.63, 2.04, 5.54], [4.09, 3.09, 1.02], [4.92, 2.38, 10.04], [5.39, 0.04, 2.03], [5.32, 6.62, 7.46]], "Fe": [[8.32, 1.83, 1.43], [2.77, 7.98, 5.31], [5.39, 2.78, 8.04], [3.15, 2.78, 7.06], [2.99, 3.28, 9.52], [6.83, 2.31, 5.83], [6.29, 6.34, 5.65], [7.09, 9.96, 1.0], [6.98, 4.24, 1.89], [4.76, 0.61, 7.12], [9.35, 3.24, 6.16], [7.03, 2.96, 9.87], [6.01, 6.47, 1.67], [3.15, 3.13, 4.53], [9.07, 4.12, 8.74], [5.19, 7.06, 9.52], [0.88, 2.93, 8.09], [4.39, 4.95, 8.21], [0.9, 3.4, 3.75], [0.36, 4.24, 0.1], [3.76, 0.98, 0.92], [8.99, 5.83, 1.35], [7.32, 5.41, 9.95], [7.48, 7.12, 8.04], [1.7, 9.57, 7.06], [4.2, 4.68, 2.53], [9.71, 6.5, 9.18], [7.64, 6.35, 3.49], [5.88, 2.02, 1.62], [1.18, 4.47, 6.09], [7.88, 1.84, 7.89], [2.18, 5.94, 9.72], [6.98, 0.61, 3.58], [1.36, 8.38, 9.18], [9.3, 5.82, 6.75], [9.93, 0.76, 7.26], [9.79, 9.69, 0.36], [5.62, 3.06, 3.82], [5.23, 9.14, 5.03], [7.29, 10.15, 6.45], [9.69, 1.6, 9.6], [1.83, 0.83, 9.04], [4.55, 0.93, 3.58], [3.17, 0.33, 5.37], [3.77, 9.59, 9.01], [2.14, 3.27, 1.66], [8.12, 9.64, 8.82], [3.4, 7.47, 7.89], [9.27, 3.8, 2.53], [1.26, 6.72, 7.36], [0.39, 1.55, 1.51], [3.37, 5.73, 6.23], [9.27, 1.84, 4.04], [5.87, 0.57, 9.41], [0.41, 7.41, 5.27], [4.65, 6.91, 3.89], [1.15, 5.35, 2.07], [7.58, 4.26, 4.62], [9.54, 9.93, 5.13], [4.8, 8.82, 0.82], [3.63, 9.23, 2.95], [5.76, 8.67, 7.54]], "Ga": [[1.15, 1.83, 5.73], [6.44, 8.55, 2.98], [9.82, 5.3, 4.35], [5.01, 4.79, 0.16], [5.11, 4.19, 5.84], [9.66, 7.68, 3.04], [7.85, 7.74, 0.26], [2.32, 5.67, 4.12], [7.2, 4.46, 7.33], [3.32, 6.89, 1.68], [2.14, 1.21, 3.14], [2.02, 9.64, 0.91], [9.68, 8.41, 7.33], [9.15, 10.16, 2.65], [0.58, 7.39, 0.85], [1.3, 9.31, 3.99], [7.95, 8.01, 5.38]]}}, "density": {"method": "The volume that VASP's r²SCAN gave after the learned potential's quench.", "known_error": "Against 31 measured amorphous metals it was 3% high on average, and its root-mean-square error in a change was 9%.", "g_per_cm3": 7.33}}